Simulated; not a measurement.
{"formula": "Ti2PTe2", "space_group": "R-3m", "property": "relaxed structure and formation energy", "method": {"name": "r²SCAN+rVV10", "program": "dft", "known_error": "On layered crystals in our tests, it missed measured formation enthalpies by 0.08 eV per atom and volumes by 1.9% on average. Its competing phases and elements may have used one too. Put on one zero, their energies agreed within 0.13 meV per atom in nine of ten, but about one magnetic run in fifty ended in another state."}, "notes": ["A learned potential took the relaxation's first steps, and DFT finished it. No distortion of lower symmetry was looked for, except any that an order of spins or orbitals brings, so the crystal may be unstable against one.", "The values with spin–orbit coupling rest on a further run, with no atom moved. All the others leave it out.", "The hull is built from a list of measured and predicted phases of these elements, in the same method. Most of those were relaxed by a learned potential and then loosely by DFT, which in a few left the potential's cell as it was.", "In our tests the cohesive energies of 22 transition metals missed by 0.4 eV per atom on average, and a compound carries its elements' errors in proportion.", "The states at the Fermi level are averaged over about 0.1 eV.", "Our list of phases has no other structure of this formula, so none was compared.", "The relaxed crystal is itself among the listed phases, one from the Materials Project."], "structure": {"cell": {"a": 3.637, "c": 28.968}, "sites": [["Ti", "6c", 0, 0, 0.379], ["P", "3a", 0, 0, 0], ["Te", "6c", 0, 0, 0.2253]], "relaxed_in": "r²SCAN+rVV10", "before_relaxation": {"source": "a calculated one from the Materials Project", "space_group": "R-3m", "cell": {"a": 3.65, "c": 29.833}, "sites": [["Ti", "6c", 0, 0, 0.3778], ["P", "3a", 0, 0, 0], ["Te", "6c", 0, 0, 0.2283]]}}, "values": {"formation_energy_eV_per_atom": -1.043, "energy_above_hull_meV_per_atom": 0, "cohesive_energy_eV_per_atom": 4.72, "band_gap_eV": 0.0, "states_at_fermi_level_per_eV_per_atom": 0.4, "unenhanced_sommerfeld_coefficient_mJ_per_K2_per_mol_of_atoms": 0.94, "density_g_per_cm3": 5.73, "volume_Å3_per_atom": 22.13, "magnetic_order": "none", "formation_energy_with_spin_orbit_eV_per_atom": -1.041, "band_gap_with_spin_orbit_eV": 0.0, "states_at_fermi_level_with_spin_orbit_per_eV_per_atom": 0.4, "dimensions_of_bonding": 2, "is_polar": false, "nearest_neighbours_Å": {"Ti–P": 2.48, "Ti–Te": 2.77}, "neighbours": {"Ti": "3 P at 2.48 Å and 3 Te at 2.77 Å [TiP₃Te₃ octahedron, angles 82 to 94°]", "P": "6 Ti at 2.48 Å", "Te": "3 Ti at 2.77 Å"}, "shortest_distances_of_other_pairs_Å": {"Ti–Ti": 3.38}, "lowest_mixture_of_other_formulas": [{"formula": "TiTe2", "space_group": "P-3m1", "share_of_atoms": 0.6, "formation_energy_eV_per_atom": -0.83, "structure_is_from": "the Materials Project"}, {"formula": "TiP", "space_group": "P6_3/mmc", "share_of_atoms": 0.4, "formation_energy_eV_per_atom": -1.333, "structure_is_from": "the Materials Project"}], "energy_above_that_mixture_meV_per_atom": -12}, "measured": ["Measured: band gap 0 eV (rhombohedral tetradymite type, metallic, no gap)."], "notes_on_the_results": {"notes": ["Through its 3 P and 3 Te, Ti shares edges with 9 Ti, and corners with 3 Ti (Ti–P–Ti 180°).", "The strongest bonds, judged by their lengths, form layers, and the shortest contact between those is Te–Te at 3.99 Å.", "The formation energy is relative to ω-Ti (lower in r²SCAN+rVV10 than its usual form), black P (measured enthalpies usually start from red P or else from white P, which lies higher) and trigonal Te.", "No lower state came from starting with parallel spins."]}, "run_times": {"relaxation_and_ground_state": ["r²SCAN+rVV10 single point, 4 runs (5 atoms): from 6 s (432 k-points, light settings) to 10 s (432 k-points, spin-polarised, light settings) on 4 vCPUs (AMD EPYC), summing to 34 s.", "r²SCAN+rVV10 relaxation, 2 runs (5 atoms): 9 s (432 k-points, 7 steps) and 9 s (784 k-points, 4 steps) on 16 vCPUs (AMD EPYC).", "r²SCAN+rVV10 single point with band energies (5 atoms, 432 k-points, bands at 267 k-points): 7 s on 16 vCPUs (AMD EPYC).", "r²SCAN+rVV10 single point with density of states (5 atoms, 169 k-points, 1,352-point k-mesh for the density of states): 9 s on 4 vCPUs (AMD EPYC).", "r²SCAN+rVV10+SOC single point with density of states (5 atoms, 169 k-points, 1,352-point k-mesh for the density of states): 11 s on 16 vCPUs (AMD EPYC).", "Together these used 12 vCPU-minutes."]}}